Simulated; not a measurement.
{"formula": "Cs3NaSi4", "space_group": "Cmcm", "property": "spin–orbit splittings at the band edges", "method": {"name": "r²SCAN with spin–orbit coupling", "program": "dft", "known_error": "In our tests on 11 semiconductors with no atom heavier than tellurium, r²SCAN's split-off energies were typically 5% under the measured ones (in Carrier and Wei, arXiv:cond-mat/0403409), while its gaps are usually too narrow, and its spin splittings have had only one test against measurement (Sakano et al., arXiv:1205.3005)."}, "notes": ["The bands, and so the gap, were made self-consistent with spin–orbit coupling, with no atom moved.", "The crystal has an inversion, which with time reversal keeps every level twofold, so no band's spins are split.", "Coordinates of k are in the reciprocal axes of the conventional cell.", "The remaining notes are on the crystal's structure and ground state.", "The gap in r²SCAN is typically 20 to 30% too narrow, by our tests."], "structure": {"cell": {"a": 6.867, "b": 16.041, "c": 10.181}, "sites": [["Cs", "4c", 0, 0.2395, 0.25], ["Cs", "8f", 0, 0.3869, 0.5534], ["Na", "4a", 0, 0, 0], ["Si", "8f", 0, 0.1636, 0.6328], ["Si", "8g", 0.1805, 0.9428, 0.25]], "relaxed_in": "r²SCAN", "starting_structure": "a guess, made by putting other elements into another crystal's structure, and relaxing or resizing it with learned potentials"}, "values": {"r²SCAN_gap_without_the_coupling_eV": 1.55, "r²SCAN_gap_with_the_coupling_eV": 1.55, "valence_top_at": "near k = (0.4, 0.02, 0.29)", "conduction_bottom_at": "zone-boundary point k = (0, 1, 0)", "valence_spin_splitting_meV": 0, "valence_spin_splitting_coefficient_α_eV_Å": 0, "conduction_spin_splitting_meV": 0, "conduction_spin_splitting_coefficient_α_eV_Å": 0}, "ground_state": {"method": "r²SCAN", "program": "dft", "energy_above_hull_meV_per_atom": 10, "magnetic_order": "none"}, "notes_on_the_results": {"notes": ["Without the coupling, neither edge is a threefold level that lies clear of the other bands, so no split-off energy is given."]}, "run_times": {"this_property": ["r²SCAN+SOC single point with band energies (16 atoms, 24 k-points, with a search for the band edges over many further k-points): 26 s on 16 vCPUs (Intel Xeon)."]}}